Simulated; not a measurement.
{"property": "how strain changes a hop's barrier", "host": "hcp Ru", "formula": "Ru", "defect": "Co on a site of Ru paired with a vacancy of Ru", "symbol": "Co_Ru–v_Ru", "method": "Plane-wave PAW DFT, in a supercell of 96 sites with 4×4×4 k-points, Methfessel–Paxton smearing of 0.2 eV and the defect's own symmetry, at 0 K and without vibrations, dispersion or spin–orbit coupling. The starts are the lowest form and the highest saddle of the lowest path for long-range travel that a search with elastic bands had found in r²SCAN, without strain and with an older build. That path keeps the vacancy within 3.8 Å of the guest. PBEsol relaxed the atoms to 0.005 eV/Å without strain, and to 0.01 at each strain of the series. The saddle, to twice those forces, came from a minimum-mode search on 2×2×2 k-points that tested its curvature and order once but not its ends, and was mostly followed by relaxations across that mode and our own Newton steps along it. r²SCAN and RPBE each moved the atoms again, without strain. Each method has its own lattice and elastic constants, and its cutoff's middle is 390 eV in PBEsol, 570 eV in r²SCAN and 390 eV in RPBE. Each relaxed cell was searched for lower electronic states of that symmetry. A strained one starts from the unstrained structure and magnetic order, so another form may come lower under strain. Dipoles come from the stress less the perfect supercell's, averaged over the defect's own symmetry.", "known_error": "This kind missed its check against measurements. The main methods missed five measured migration volumes, all small and four of them in metals, by 93% of their mean size on average, and one in its sign. PBEsol came within 15% on average of ten activation volumes of diffusion in Cu, Ag, Au and Al, but those are mostly the vacancy's formation. Five interstitials' anisotropies at rest in bcc metals came within 4% on average, though four were measured only as one range. No compound or saddle's anisotropy was checked. The k-mesh suits the barrier and the migration volume, in which its error mostly cancels, but is coarse for each state's own relaxation volume and dipole. ", "definitions": "Strain and stress are positive in tension. The conventional cell's a lies along x and its b in the plane of x and y, and tensors are listed as xx, yy, zz, yz, xz and xy. The elastic dipole is minus the formation energy's slope in the strain, with the atoms' chemical potentials fixed. The relaxation volume is that energy's slope in the pressure, where 1 Å³ is 6.24 meV/GPa. It's the crystal's change of volume at a fixed number of sites. An atom's listed neighbours are only its nearest, and may leave out bonds that are over about a tenth longer. So these volumes and the series leave out the new site that a vacancy's atom may take elsewhere, which its formation volume and enthalpy would include. The barrier is the saddle's energy over the lowest form's, which needn't lie beside it, and leaves out the defect's formation. The migration dipole is the saddle's less the mean over the lowest form's orientations, and a positive migration volume means that pressure raises the barrier. Under biaxial strain the crystal is a film on the named plane with a free face, and under uniaxial stress a bar along the named direction with free sides, both by linear elasticity. Slopes are for the printed orientation under each equivalent plane or direction. The series takes at each sign the one that lowers the energy most, as if the defect could turn, and does so for the form and the saddle separately, so it gives the easiest copy of this hop, which needn't be enough for long-range travel. The barrier's slopes hold only while a strain splits the lowest form's orientations by less than kT.", "notes": ["In this host the slopes under biaxial strain or uniaxial stress may depend on the k-mesh. In three of eight repeats on a finer k-mesh in non-cubic metals, a single defect's slope under biaxial strain or uniaxial stress moved by 12 to 17%, while its volume held.", "Another form lay within 0.15 eV of the lowest, and could fall below it under strain."], "host_crystal": {"space_group": "P6_3/mmc", "a_b_c_Å": {"PBEsol": [2.691, 2.691, 4.247], "r²SCAN": [2.704, 2.704, 4.262], "RPBE": [2.734, 2.734, 4.312]}, "volume_per_atom_Å3": {"PBEsol": 13.32, "r²SCAN": 13.49, "RPBE": 13.96}, "bulk_modulus_GPa": {"PBEsol": 347, "r²SCAN": 338, "RPBE": 296}, "elastic_constants_in_PBEsol_GPa": {"C11": 630, "C12": 203, "C13": 189, "C33": 711, "C44": 209, "C66": 214}}, "lowest_form": {"structure_in_PBEsol": {"point_group_within_0.04_Å": "m", "in_words": "One Co has 11 Ru at 2.58 to 2.67 Å, and lies on a site of Ru, which in the perfect crystal has 12 neighbours at a mean 2.66 Å. A site of Ru, which in the perfect crystal has 12 neighbours at a mean 2.66 Å, is empty, with 11 Ru at 2.57 to 2.68 Å and 1 Co at 2.66 Å from its middle.", "nearest_atoms_Å": ["Co -0.67 0.39 -1.08", "Ru 0.66 -1.88 -1.02", "Ru 1.96 0.36 -1.02", "Ru 0.65 -0.38 -3.15", "Ru -0.68 1.92 -3.16", "Ru -2.00 -0.38 -3.16", "Ru -0.64 0.37 3.19", "Ru 0.68 -1.91 3.19", "Ru 1.99 0.36 3.19", "Ru -0.66 1.90 1.06", "Ru -1.97 -0.38 1.06", "Ru -2.01 2.70 -1.05", "Ru 0.66 2.69 -1.03", "Ru -3.35 0.39 -1.05", "Ru -2.00 -1.92 -1.03", "Ru 2.02 -2.71 1.08", "Ru 3.36 -0.39 1.08", "Ru 2.02 1.93 1.08", "Ru -0.66 -2.71 1.08"]}, "change_in_the_cell's_moment_μB": {"PBEsol": 0.0, "r²SCAN": 1.8, "RPBE": 0.8}, "guest's_moment_μB": {"PBEsol": 0.0, "r²SCAN": 1.7, "RPBE": 0.8}, "Bader_charges_and_volumes_in_PBEsol": "Co +0.07 e and 11.2 Å³", "elastic_dipole_eV": {"PBEsol": [-15.3, -15.2, -14.0, -1.2, 2.0, 0.1], "r²SCAN": [-13.5, -12.8, -11.6, -0.8, 1.4, 0.6], "RPBE": [-12.6, -12.4, -11.3, -0.9, 1.6, 0.1]}, "relaxation_volume_Å3": {"PBEsol": -6.9, "r²SCAN": -6.0, "RPBE": -6.6}}, "saddle": {"structure_in_PBEsol": {"point_group_within_0.04_Å": "1", "in_words": "One Co has 9 Ru at 2.38 to 2.64 Å, and lies 0.21 Å from a site of Ru, which in the perfect crystal has 12 neighbours at a mean 2.66 Å. One Ru lies between the sites, with 1 Co at 2.38 Å and 3 Ru at 2.42 to 2.51 Å. A site of Ru, which in the perfect crystal has 12 neighbours at a mean 2.66 Å, is empty, with 10 Ru at 2.60 to 2.79 Å and 1 Co at 2.82 Å from its middle. A site of Ru, which in the perfect crystal has 12 neighbours at a mean 2.66 Å, is empty, with 10 Ru at 2.56 to 2.79 Å and 1 Co at 2.87 Å from its middle.", "nearest_atoms_Å": ["Co -1.61 0.30 -0.86", "Ru 0.45 -0.06 0.26", "Ru -0.14 -2.15 -0.81", "Ru 1.29 1.91 1.44", "Ru -2.80 -0.51 -2.89", "Ru 2.64 -0.51 1.39", "Ru -1.44 1.80 -2.88", "Ru -4.16 0.26 -0.77", "Ru -0.09 -0.47 -2.81", "Ru -2.78 2.58 -0.76", "Ru -0.09 -2.03 3.48", "Ru 1.24 0.26 3.47", "Ru 2.57 -0.50 -2.87", "Ru 1.25 1.78 -2.87", "Ru -2.75 -0.50 1.34", "Ru -1.41 0.25 3.49", "Ru -1.40 1.75 1.33", "Ru -0.09 2.52 -0.75", "Ru -2.79 -2.05 -0.75", "Ru 1.25 -2.81 1.35"]}, "change_in_the_cell's_moment_μB": {"PBEsol": 0.0, "r²SCAN": 2.5, "RPBE": 0.9}, "guest's_moment_μB": {"PBEsol": 0.0, "r²SCAN": 1.6, "RPBE": 0.7}, "Bader_charges_and_volumes_in_PBEsol": "Co +0.04 e and 10.4 Å³; Ru +0.06 e and 16.4 Å³", "elastic_dipole_eV": {"PBEsol": [-9.3, -12.1, -11.6, 2.5, 4.8, 3.0], "r²SCAN": [-6.8, -9.9, -8.4, 2.9, 4.7, 3.5], "RPBE": [-7.0, -9.7, -8.7, 2.3, 4.3, 2.8]}, "relaxation_volume_Å3": {"PBEsol": -5.1, "r²SCAN": -4.0, "RPBE": -4.6}}, "hop": {"largest_moves_between_its_ends": "Ru by (-1.3, -0.7, 2.1) Å", "barrier_eV": {"PBEsol": 2.08, "r²SCAN": 2.01, "RPBE": 1.89}, "migration_dipole_eV": {"PBEsol": [6.0, 3.2, 2.4, 2.5, 4.8, 3.0], "r²SCAN": [6.4, 3.3, 3.2, 2.9, 4.7, 3.5], "RPBE": [5.5, 2.7, 2.6, 2.3, 4.3, 2.8]}, "migration_volume_Å3": {"PBEsol": 1.8, "r²SCAN": 2.1, "RPBE": 2.0}, "slopes_of_the_barrier": {"meV_per_%_of_biaxial_strain": {"(0 0 1)": {"PBEsol": -79, "r²SCAN": -79, "RPBE": -68}}, "meV_per_%_of_strain_under_uniaxial_stress": {"[1 0 0]": {"PBEsol": -47, "r²SCAN": -49, "RPBE": -43}, "[1 1 0]": {"PBEsol": -53, "r²SCAN": -57, "RPBE": -47}, "[0 1 0]": {"PBEsol": 13, "r²SCAN": 18, "RPBE": 14}}}, "classical_rates_with_an_assumed_prefactor_of_1e13_per_s": {"at_400_°C": {"log10_of_hops_per_s": {"PBEsol": -2.6, "r²SCAN": -2.1, "RPBE": -1.2}, "factor_at_1_GPa_of_pressure": {"PBEsol": 0.82, "r²SCAN": 0.8, "RPBE": 0.81}, "range_of_the_methods_in_decades": 1.4}}}, "agreement_of_the_methods": "Each of the defect's volumes and slopes has 3 methods. Of the 7 that aren't close to zero, they agree on every sign, and their range is a median 14% of the largest size.", "series_in_PBEsol": {"hydrostatic_pressure": {"volume_change_%": [-1.5, 0.0, 1.5], "pressure_GPa": [5.41, 0.0, -5.01], "lowest_form": {"mean_distance_from_Co_to_its_11_nearest_Ru_Å": [2.615, 2.629, 2.644], "mean_distance_from_an_empty_site_of_Ru_to_its_neighbours_Å": [2.619, 2.637, 2.655]}, "saddle": {"mean_distance_from_Co_to_its_9_nearest_Ru_Å": [2.538, 2.551, 2.565], "mean_distance_from_an_empty_site_of_Ru_to_its_neighbours_less_any_that_has_left_its_site_Å": [2.667, 2.683, 2.7]}, "barrier_eV": [2.143, 2.084, 2.026]}, "biaxial_strain_on_(0 0 1)": {"strain_%": [-2.0, -1.0, 0.0, 1.0, 2.0], "stress_GPa": [-16.55, -7.79, 0.0, 6.87, 12.88], "volume_change_per_unit_strain": 1.47, "lowest_form": {"mean_distance_from_Co_to_its_11_nearest_Ru_Å": [2.598, 2.614, 2.629, 2.646, 2.662], "mean_distance_from_an_empty_site_of_Ru_to_its_neighbours_Å": [2.607, 2.621, 2.637, 2.652, 2.668]}, "saddle": {"mean_distance_from_Co_to_its_9_nearest_Ru_Å": [2.535, 2.543, 2.551, 2.56, 2.569], "mean_distance_from_an_empty_site_of_Ru_to_its_neighbours_less_any_that_has_left_its_site_Å": [2.652, 2.667, 2.683, 2.7, 2.716]}, "barrier_eV": [2.199, 2.154, 2.084, 2.0, 1.91]}, "uniaxial_stress_along_[1 0 0]_unless_another_is_named": {"strain_%": [-1.0, 0.0, 1.0], "stress_GPa": [-5.65, 0.0, 5.15], "volume_change_per_unit_strain": 0.54, "lowest_form": {"direction": ["[1 0 0]", null, "[1 1 0]"], "mean_distance_from_Co_to_its_11_nearest_Ru_Å": [2.623, 2.629, 2.635], "mean_distance_from_an_empty_site_of_Ru_to_its_neighbours_Å": [2.631, 2.637, 2.642]}, "saddle": {"direction": ["[0 1 0]", null, "[1 1 0]"], "mean_distance_from_Co_to_its_9_nearest_Ru_Å": [2.551, 2.551, 2.556], "mean_distance_from_an_empty_site_of_Ru_to_its_neighbours_less_any_that_has_left_its_site_Å": [2.676, 2.683, 2.689]}, "barrier_eV": [2.066, 2.084, 2.03]}}, "run_times": ["PBEsol relaxation and search for lower states of the perfect supercell, in the DFT code (96 atoms): 56 s on 32 vCPUs (AMD EPYC).", "PBEsol relaxation and search for lower states, in the DFT code (95 atoms): 492 s on 32 vCPUs (AMD EPYC).", "PBEsol relaxations and searches for lower states under strain of the perfect supercell, in the DFT code, 5 runs (96 atoms): 111 to 219 s each on 32 vCPUs (AMD EPYC).", "PBEsol relaxations and searches for lower states under strain, in the DFT code, 3 runs (95 atoms): 1,029 to 2,510 s each on 32 vCPUs (AMD EPYC).", "PBEsol saddle search, in the DFT code (95 atoms): 1,158 s on 32 vCPUs (AMD EPYC).", "PBEsol saddle search and search for lower states, in the DFT code (95 atoms): 724 s on 32 vCPUs (AMD EPYC).", "PBEsol saddle searches and searches for lower states under strain, in the DFT code, 3 runs (95 atoms): 1,924 to 4,717 s each on 32 vCPUs (AMD EPYC, Intel Xeon).", "r²SCAN relaxation and search for lower states of the perfect supercell, in the DFT code (96 atoms): 124 s on 32 vCPUs (AMD EPYC).", "r²SCAN relaxation and search for lower states, in the DFT code (95 atoms): 1,518 s on 32 vCPUs (AMD EPYC).", "r²SCAN saddle search and search for lower states, in the DFT code, in which at least one calculation stopped for want of memory (95 atoms): 1,427 s on 32 vCPUs (AMD EPYC).", "r²SCAN saddle search and search for lower states, in the DFT code (95 atoms): 3,144 s on 32 vCPUs (AMD EPYC).", "RPBE relaxation and search for lower states of the perfect supercell, in the DFT code (96 atoms): 60 s on 32 vCPUs (AMD EPYC).", "RPBE relaxation and search for lower states, in the DFT code (95 atoms): 564 s on 32 vCPUs (AMD EPYC).", "RPBE saddle search and search for lower states, in the DFT code (95 atoms): 882 s on 32 vCPUs (Intel Xeon)."]}